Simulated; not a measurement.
{"formula": "CeAgCl6", "space_group": "C2/m", "property": "Bader charges", "method": {"name": "r²SCAN+rVV10, with Bader's analysis of the density", "program": "our DFT code", "known_error": "In our tests on over 100 crystals, our DFT code's and VASP's mean charges of an element differed by 0.01 e in the median, and by about 0.3 e at most, in perchlorates, where our DFT code's match a calculation with all the electrons."}, "notes": ["Sites are numbered by element in the order of the structure's list, and are given only where an element's atoms differ by 0.05 e or more.", "A Bader charge is not an oxidation state: in a salt it's usually smaller, and in an alloy it also counts how the atoms share the space.", "Our own script averages the atoms' charges, and gives any maximum of the density on a bond between two like atoms of a non-metal or metalloid to those atoms.", "The remaining notes are on the crystal's structure and ground state.", "Without a U, the gap in r²SCAN+rVV10 of a compound with moments on an open d shell can be several times too narrow.", "r²SCAN+rVV10 can choose the wrong magnetic order, or give one to a crystal that really has none."], "values": {"mean_charges_e": {"Ag": 0.83, "Ce": 2.19, "Cl": -0.5}, "charges_of_unlike_sites_e": {"Cl1": -0.54, "Cl2": -0.48}, "mean_basin_volumes_Å3": {"Ag": 17.6, "Ce": 17.7, "Cl": 31.6}}, "structure": {"cell": {"a": 6.373, "b": 10.706, "c": 6.779, "beta": 100.76}, "sites": [["Ag", "2a", 0, 0, 0], ["Ce", "2c", 0, 0, 0.5], ["Cl", "4i", 0.3534, 0, 0.7481], ["Cl", "8j", 0.1379, 0.1624, 0.2497]], "relaxed_in": "r²SCAN+rVV10", "starting_structure": "a calculated one from the Alexandria database"}, "ground_state": {"method": "r²SCAN+rVV10", "program": "our DFT code", "energy_above_hull_meV_per_atom": 85, "magnetic_order": "antiferromagnetic"}, "run_times": {"this_property": ["Our DFT code, r²SCAN+rVV10 single point with Bader charges (16 atoms, 96 k-points, spin-polarised): 60 s on 16 vCPUs (Intel Xeon)."]}}